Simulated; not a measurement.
{"formula": "Be2SiO4", "space_group": "R-3", "property": "the electronic and static permittivities, Born charges and optical vibrations at Γ", "method": {"name": "the dielectric response, starting from the crystal as relaxed in PBE", "program": "our DFT code", "run_in": "PBE", "as_run": ["Our DFT code calculated the response to a field and the vibrations at Γ by perturbation theory in PBE, for the relaxed crystal."], "by_quantity": ["birefringence: PBE, of the electrons alone, at long wavelengths; in size", "refractive index: PBE, of the electrons alone, at long wavelengths"], "in_general": "Perturbation theory gives the electronic permittivity and, except in most magnets, the Born charges. Where it can't take the ground state's functional, another stands in. Harmonic vibrations give the ions' part. Against measurements, r²SCAN's electronic permittivity was typically 5% off (HSE06's 2%), at worst 31% high or 66% low, and the top frequency 3%. Across 120 crystals, r²SCAN's static permittivity was typically 4% off below 20, and 21% above. Our DFT code gives the electrons' response and force constants. A repeat uses VASP. Our own scripts take slopes where runs give only forces or Berry phases, impose symmetry and sum rules, find the modes, and apply Gonze and Lee's formulas."}, "notes": ["Our DFT code calculated the response to a field and the vibrations at Γ by perturbation theory in PBE, for the relaxed crystal."], "values": {"electronic_permittivity": 2.88, "static_permittivity": 6.3, "refractive_index": 1.696, "birefringence": 0.016, "lowest_optical_vibration_at_Γ_in_cm⁻¹": 156, "highest_vibration_at_Γ_without_the_longitudinal_shift_in_cm⁻¹": 989, "highest_vibration_at_Γ_with_the_longitudinal_shift_in_cm⁻¹": 1075}, "structure": {"cell": {"a": 12.575, "c": 8.315}, "sites": [["Be", "18f", 0.0155, 0.2098, 0.4156], ["Be", "18f", 0.017, 0.2114, 0.0844], ["Si", "18f", 0.0157, 0.2113, 0.75], ["O", "18f", 0.0001, 0.6672, 0.5834], ["O", "18f", 0.0864, 0.2084, 0.5846], ["O", "18f", 0.0876, 0.2093, 0.2497], ["O", "18f", 0.0873, 0.2095, 0.9154]], "relaxed_in": "PBE", "starting_structure": "a measured one from the Crystallography Open Database"}, "notes_on_the_results": {"notes": ["Electronic permittivity ε∞, with the ions held: 2.86 in the plane of a and b and 2.91 along c, with a mean of 2.88. Well below the gap and above the vibrations, the mean gives a refractive index of 1.696, and the birefringence is 0.016, with the higher index for a field along c.", "Born charges in e, as means over directions, with their range over an element's sites: Be +1.93, Si +3.19, O −1.77 to −1.76.", "Static permittivity, with the ions free and the cell held: 6.24 in the plane of a and b and 6.35 along c, with a mean of 6.27. Of the 3.40 that the ions add to the mean, 0.81 comes from the vibration at 659 cm⁻¹ (kinetic energy 50% Be and 48% O), 0.33 from that at 858 cm⁻¹ (68% O and 26% Si) and 0.32 from that at 401 cm⁻¹ (79% O and 11% Si). The lowest vibration that adds 0.1 or more is at 334 cm⁻¹ (94% O), and adds 0.15. The polar vibrations' mean frequency, weighted by what each adds and taken over inverse squares, is 595 cm⁻¹.", "Optical vibrations at Γ, without the longitudinal shift, run from 156 to 989 cm⁻¹, and number 123. The lowest one's kinetic energy is 72% O and 19% Si, and the highest one's 58% O, 30% Si and 12% Be. With the field that a long polar wave brings, the highest frequency in any direction is 1075 cm⁻¹, and that vibration's kinetic energy is 51% O, 25% Si and 24% Be."]}, "run_times": {"this_calculation": ["Our DFT code, PBE DFPT Γ-point phonons, permittivity and Born charges with their ground state (42 atoms, 3×3×3 k-mesh): 4.4 min on 16 vCPUs (AMD EPYC)."]}}